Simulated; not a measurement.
{"formula": "Y2RuSn", "space_group": "P4/mmm", "property": "optical response and colour of a metal", "method": {"name": "r²SCAN", "program": "dft", "known_error": "In our tests on 21 metals, its reflectance near 633 nm missed the measured one by 4 percentage points in the median, but by 19 to 28 in copper, TiN and AuAl₂, and in an earlier test by 38 in VN."}, "notes": ["The spectrum is that of independent particles, without local fields or spin–orbit coupling. The free electrons' damping isn't calculated, but taken as 0.1 eV. The transitions between bands are smeared by 0.1 eV, and their lifetimes, which would smooth peaks and dips, are left out.", "A reflectance is a flat surface's at normal incidence, and the colour is that of its mirror reflection in daylight. They and ε are means over polarisations. The film is free-standing and has that mean ε, and the sunlight is AM1.5G. The sphere is far smaller than the wavelength, and a value for a range is a mean over photon energy.", "The lowest plasmon is taken as the first energy at which ε₁ rises through zero with an ε₂ under 2, or under 5 if that zero is sharp. The strongest peak of energy loss can lie far higher. Over 8 eV ε₁ often grazes zero, so the plasmon can be many eV wide, and another zero could have counted. Its energy hasn't been tested against measurement."], "structure": {"cell": {"a": 3.405, "c": 8.062}, "sites": [["Y", "2g", 0, 0, 0.2066], ["Ru", "1c", 0.5, 0.5, 0], ["Sn", "1d", 0.5, 0.5, 0.5]], "relaxed_in": "r²SCAN", "starting_structure": "a calculated one from the Alexandria database"}, "values": {"unscreened_plasma_energy_of_free_electrons_eV": 4.24, "least_unscreened_plasma_energy_over_polarisations_eV": 4.17, "polarisation_of_plasmon_and_onset": "none, as they are those of the mean ε", "lowest_plasmon_eV": 12.45, "interband_onset_eV": null, "reflectance_percent": {"450 nm": 51, "550 nm": 54, "633 nm": 55, "650 nm": 54}, "permittivity_at_633_nm": {"ε1": 1.4, "ε2": 23}, "interband_ε2": {"0.5 eV": 34, "0.75 eV": 25, "1 eV": 33, "1.25 eV": 32, "1.5 eV": 25, "2 eV": 23, "3 eV": 16, "5 eV": 7.8}, "colour_CIELAB": {"L*": 78, "a*": 0, "b*": 3, "C*": 3}, "sunlight_absorbed_by_an_opaque_piece_percent": 43, "daylight_through_a_10_nm_film_percent": 21, "width_of_hyperbolic_range_eV": 0.0, "absorption_of_a_small_sphere_in_water_um2_per_um3": {"400 to 700 nm": 14, "700 to 1350 nm": 5.1}, "mean_interband_ε2_from_800_to_2500_nm": 29}, "ground_state": {"method": "r²SCAN", "program": "dft", "energy_above_hull_meV_per_atom": 108, "magnetic_order": "none"}, "notes_on_the_results": {"notes": ["The free electrons' plasma energy is 4.24 eV (4.3 across c and 4.2 along c). The mean ε₁ first rises through zero at 0.82 eV, but with an ε₂ of 29 that is too damped to count as a plasmon. The lowest zero that is sharp, or has little loss, is the plasmon at 12.45 eV.", "Up to 8 eV, the mean ε₂ of the transitions between bands has a local peak of 34 at 1.1 eV. It is already over 1 at 0.3 eV, the lowest energy that is looked at, so no onset is given. A clear window, in which it stays under 1 just above the plasmon, is looked for only where the plasmon lies under 5 eV.", "At 633 nm, depending on the polarisation, it reflects 58% across c and 49% along c, a contrast of 9 points.", "The absorption of a small sphere of it in water has no strong, clear peak between 0.5 and 5 eV, but rises to 62 μm² per μm³ by 5 eV. The sphere's plasmon needs ε₁ near −3.5 and a small ε₂.", "From 2.00 eV to 3.99 eV, ε₁ is negative for one polarisation and positive for another, and that is the widest of several such stretches. But to count as hyperbolic it has to be larger in size than ε₂ in both, and no such range is 0.05 eV wide. Within that stretch it comes nearest at 3.25 eV, where ε is −4.7 + 13i across c and 4.1 + 12i along c."]}, "run_times": {"this_property": ["r²SCAN single point with independent-particle optics (4 atoms, 648 k-points, 324-point k-mesh for the optics, 69 bands, k·p interpolation between the k-points): 31 s on 4 vCPUs (AMD EPYC)."]}}